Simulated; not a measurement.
{"formula": "InF3", "space_group": "R-3c", "property": "an insulator's optical gap, which is its quasiparticle gap less the exciton's binding", "method": {"name": "G₀W₀ with the Bethe–Salpeter equation, starting from the crystal as relaxed in r²SCAN", "program": "dft", "as_run": ["Optical gap by G₀W₀ and the Bethe–Salpeter equation, in the DFT code, from r²SCAN's states on its structure from r²SCAN. Spin–orbit coupling, phonons and the ions' screening are left out."], "by_quantity": ["optical gap: G₀W₀ and the Bethe–Salpeter equation, for the lowest exciton, which may be dark or indirect"], "in_general": "The lowest singlet exciton's binding energy is taken off G₀W₀'s gap from r²SCAN, which copper can make 1 eV too low. Spin–orbit coupling, phonons and the ions' screening are left out. The result missed 45 measured optical gaps above 3 eV by 0.4 eV on average, against HSE06's 0.8. It was 0.3 eV too high in d⁰ and f⁰ oxides under 5 eV, probably partly because our basis is incomplete, and averaged 0.3 too low above 5 eV. The DFT code calculates the quasiparticle levels and solves the equation. Our own scripts extrapolate both in k-points and basis, subtract the binding from the gap, and use the Wannier–Mott formula for an exciton that is too wide.", "caveats": ["In our tests on seven fluorides this method lay 0.2 to 1.0 eV under the measured optical gap in six, and 1.4 eV over it in K₂SiF₆.", "No parameter was fitted to measurement, but r²SCAN is G₀W₀'s usual start here because it came nearest to measured gaps in tests, which may have included this crystal."]}, "notes": ["Optical gap by G₀W₀ and the Bethe–Salpeter equation, in the DFT code, from r²SCAN's states on its structure from r²SCAN. Spin–orbit coupling, phonons and the ions' screening are left out.", "In our tests on seven fluorides this method lay 0.2 to 1.0 eV under the measured optical gap in six, and 1.4 eV over it in K₂SiF₆."], "structure": {"cell": {"a": 5.294, "c": 14.604}, "sites": [["In", "6b", 0, 0, 0], ["F", "18e", 0.3667, 0, 0.25]], "relaxed_in": "r²SCAN", "starting_structure": "a measured one from the Crystallography Open Database"}, "values": {"optical_gap_by_G₀W₀_and_the_Bethe–Salpeter_equation_in_eV": 7.5, "energy_of_the_lowest_direct_exciton_by_G₀W₀_and_the_Bethe–Salpeter_equation_in_eV": 7.53, "excess_of_the_least_direct_gap_over_the_band_gap_by_G₀W₀_before_the_exciton_in_eV": 0.03, "binding_energy_of_the_exciton_that_the_optical_gap_counts_in_eV": 1.06, "band_gap_by_G₀W₀_before_the_exciton_in_eV": 8.56, "is_found_to_have_a_dark_or_weak_lowest_exciton_with_no_bright_line_within_0.4_eV_(counted_as_no_if_its_brightness_isn't_calculated)": false}, "notes_on_the_results": {"notes": ["Band gap by G₀W₀: 8.56 eV, indirect, from the zone-boundary point k = (0, 0.5, 1) to Γ. The least direct gap is 8.59 eV, at Γ. Other k-points, in another valley or along a flat band, lie so near an edge in energy that whether the gap is direct is too close to tell. Taken at face value, the valence band is about as high at a point near k = (0, 0.25, 0.5) as at the zone-boundary point k = (0, 0.5, 1). Here k is in the reciprocal axes of the conventional cell.", "On r²SCAN's bands, all moved by one shift, the equation binds the lowest singlet exciton by 1.24 eV below the least direct gap, with an electronic permittivity of 2.11 in the random-phase approximation, after numerical corrections to the 1.21 and 1.21 eV that meshes of 125 and 216 k-points give. On G₀W₀'s own levels, by a run on a coarse mesh, that becomes 1.06 eV.", "The lowest singlet (2 states alike) is dark, with an oscillator strength under 0.0001 per nm³. It sets the optical gap all the same, since it can still absorb a little, by itself or with a phonon. The first bright line lies about 130 meV above it.", "Optical gap: 7.50 eV, with a numerical error of about 0.11 eV. The binding energy is taken off the band gap, which lies a little under the least direct one.", "Spin–orbit coupling changes r²SCAN's gap by under 0.02 eV, which isn't included."], "on_the_method": {"uncertainty_of_the_calculation": {"optical gap": "0.11 eV"}}}, "run_times": {"this_calculation": ["G₀W₀@r²SCAN quasiparticle energies with their ground state, 5 runs (8 atoms): from 3 s (4 k-points, 302 bands, 100 eV screening cutoff) to 13 s (4×4×4 k-mesh, 302 bands, 100 eV screening cutoff) on 4 vCPUs (AMD EPYC), summing to 40 s.", "G₀W₀@r²SCAN quasiparticle energies with their ground state (8 atoms, 4 k-points, 2,189 bands, 400 eV screening cutoff): 45 s on 16 vCPUs (AMD EPYC).", "r²SCAN single point with band energies, 3 runs (8 atoms): from 4 s (108 k-points, bands at 12 k-points) to 5 s (7×7×7 k-mesh, bands at 17 k-points) on 4 vCPUs (AMD EPYC), summing to 14 s.", "r²SCAN DFPT permittivity and Born charges with their ground state (8 atoms, 100 k-points): 27 s on 4 vCPUs (AMD EPYC).", "BSE@r²SCAN singlet and triplet excitons with their ground state and RPA screening, 5 runs (8 atoms): from 9 s (4×4×4 k-mesh, 17 valence and 2 conduction bands, 95 empty bands in the screening, 50 eV screening cutoff) to 2.0 min (4×4×4 k-mesh, 20 valence and 9 conduction bands, 310 empty bands in the screening, 110 eV screening cutoff) on 16 vCPUs, summing to 4.8 min.", "BSE@G₀W₀@r²SCAN singlet exciton with its quasiparticle energies and ground state (8 atoms, 5×5×5 k-mesh, 17 valence and 2 conduction bands, 268 empty bands in the screening, 100 eV screening cutoff): 3.0 min on 16 vCPUs (AMD EPYC).", "r²SCAN+SOC single point with band energies (8 atoms, 108 k-points, with a search for the band edges over many further k-points): 4 s on 16 vCPUs (AMD EPYC).", "Together these used 2.4 vCPU-hours."]}}